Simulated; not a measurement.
{"material": "amorphous Ga₂₉S₇₁", "family": "infrared chalcogenide glasses", "design": {"base": "S", "second": "Ga", "second_percent": 29, "third": null, "third_percent": 0, "fourth": null, "fourth_percent": 0}, "nominal_atomic_percent": {"Ga": 29.0, "S": 71.0}, "method": "One cell of this glass. A learned potential (a NEP) made a melt of about 100 atoms at 1400 K. The DFT code then cooled it on r²SCAN+rVV10's own forces, from 1200 to 300 K at 14 K/ps under 0.3 GPa, at Γ, with large-core PAW datasets, a cutoff of 300 eV, a smearing of 0.15 eV, steps of 7 fs and a loose convergence of the electrons. It then relaxed the atoms and the volume at 0 K, with its usual datasets. One cell's values scatter about the glass's. The load was chosen to bring six trial glasses near their measured densities when a learned potential cooled them. So fast a quench leaves more disorder than a real glass has, and the composition may really crystallise or unmix. The DFT code calculated the cells in r²SCAN+rVV10 at Γ, without spin. A cell counts as relaxed if no force is over 0.15 eV/Å. A learned potential proposes how the ions follow a strain or a field, and directions in which it slides are pinned. That can leave one cell's modulus a fifth too high. The moduli are Voigt's averages, an upper bound. Neighbours are counted within 0.4 Å of the sum of their covalent radii but not across four-membered rings, and their means are over the atoms. The mean bond length averages each kind of bond's median. The formation energy is from the elements' crystals, in the same build and at the same cutoff but on their own k-meshes, with no correction. The electrons' responses are plain r²SCAN's. ε∞ and the Born charges are by perturbation theory, on a shifted 2×2×2 mesh. The spectrum is the DFT code's, of independent electrons on a 2×2×2 mesh, with the empty bands raised by HSE06's shift. Tauc's line is fitted where α is 100,000 to 400,000 per cm. The index is at 1550 nm, from that spectrum alone. The index leaves out the defects' absorption, below the Tauc gap or under 0.25 eV in r²SCAN. From that cut up to the foot of the range of Tauc's fit, or to 0.2 eV above the cut if that is higher, ε₂ is capped by a curve of Tauc's form, (1 − cut/E)², which is scaled to meet the spectrum there, so that ε₂ falls to zero with no step. That shape is a choice. The cut, and the share of ε₂ that the cap keeps, are the whole glass's. A nearly gapless cell's index can be a fifth from the others'.", "check_against_measurements": "None of these values has been checked against measurements.", "atoms_in_the_cell": {"Ga": 30, "S": 73}, "density_g_per_cm3": 2.929, "youngs_modulus_gpa": null, "mean_coordination": 2.893, "mean_bond_length_angstrom": 2.259, "formation_energy_ev_per_atom": -0.466, "static_dielectric_constant": 8.73, "refractive_index": 2.175, "tauc_gap_ev": 2.295, "bulk_modulus_gpa": null, "shear_modulus_gpa": null, "electronic_dielectric_constant": 5.136, "hse06_gap_between_levels_at_gamma_ev": 1.736, "failures": [], "structure_relaxed_by_dft": {"cubic_cell_side_angstrom": 13.594, "positions_angstrom": {"Ga": [[11.622, 3.735, 6.365], [0.708, 8.422, 3.205], [6.674, 7.445, 5.652], [0.606, 0.522, 1.412], [2.53, 0.846, 3.953], [2.979, 7.275, 6.119], [3.13, 5.788, 0.665], [7.77, 9.138, 12.188], [7.343, 1.781, 9.332], [6.541, 5.712, 12.764], [9.715, 6.07, 4.627], [12.199, 10.817, 9.613], [3.108, 11.022, 4.832], [11.762, 10.975, 6.141], [9.618, 6.216, 11.257], [12.834, 7.577, 6.753], [3.907, 1.238, 9.428], [10.654, 3.034, 9.974], [5.286, 2.136, 12.294], [12.322, 0.28, 4.626], [3.882, 2.913, 6.424], [9.408, 3.262, 13.295], [4.35, 8.991, 13.089], [0.832, 3.069, 8.989], [8.886, 6.095, 7.975], [13.214, 12.784, 12.322], [11.92, 0.384, 7.799], [1.946, 11.378, 1.506], [2.148, 2.388, 12.169], [4.37, 8.491, 3.098]], "S": [[11.461, 4.715, 4.407], [12.423, 8.479, 2.012], [1.201, 10.668, 3.587], [3.873, 10.112, 8.265], [12.99, 9.721, 7.683], [2.835, 13.561, 1.806], [7.877, 8.745, 4.262], [3.355, 6.989, 12.262], [9.131, 1.532, 10.572], [3.039, 13.079, 5.644], [10.754, 7.892, 5.854], [4.651, 6.793, 4.61], [0.834, 7.126, 5.113], [2.667, 9.553, 6.657], [0.439, 11.718, 10.507], [8.964, 9.631, 10.275], [8.409, 7.033, 13.045], [10.429, 1.477, 0.662], [5.157, 13.264, 8.12], [5.899, 12.315, 13.387], [0.154, 4.397, 7.187], [10.909, 4.35, 11.834], [5.754, 8.074, 1.262], [11.491, 7.495, 10.822], [6.66, 0.658, 0.088], [4.93, 6.129, 11.228], [6.829, 13.095, 9.187], [4.886, 10.558, 3.631], [5.737, 9.62, 11.471], [3.42, 2.894, 4.262], [11.033, 12.853, 11.822], [12.609, 1.715, 9.55], [1.647, 4.07, 10.754], [10.54, 12.365, 8.8], [6.049, 1.373, 2.017], [7.908, 5.498, 5.985], [3.105, 5.867, 7.865], [7.455, 2.015, 7.046], [10.81, 12.651, 3.532], [0.242, 1.525, 3.451], [10.978, 1.56, 6.064], [10.16, 4.121, 8.038], [2.355, 1.757, 7.845], [7.905, 5.708, 9.903], [2.73, 10.518, 13.236], [7.913, 3.945, 2.712], [8.708, 7.282, 3.031], [9.812, 8.129, 7.682], [11.355, 10.693, 3.96], [1.223, 4.643, 1.014], [5.445, 5.995, 1.258], [9.612, 4.436, 1.663], [5.442, 2.822, 10.05], [8.649, 10.405, 0.269], [13.346, 12.042, 0.92], [7.216, 3.577, 12.746], [13.144, 6.028, 8.358], [9.947, 13.235, 13.536], [7.731, 1.899, 3.023], [9.786, 11.574, 7.05], [2.514, 7.796, 1.98], [10.834, 9.457, 11.11], [0.188, 1.468, 12.979], [12.155, 6.525, 1.366], [6.925, 11.127, 1.099], [3.396, 0.505, 11.47], [5.697, 1.211, 6.44], [3.761, 3.18, 13.58], [4.78, 4.763, 7.354], [13.537, 5.92, 0.004], [5.803, 10.011, 7.654], [6.233, 8.007, 7.8], [13.301, 12.767, 6.408]]}}, "notes_on_the_results": {"why_null": "Values of youngs_modulus_gpa, bulk_modulus_gpa and shear_modulus_gpa that aren't known to be sound are left out."}, "run_times": ["melt and quench on a learned NEP in LAMMPS, and an anneal on PET-MAD-S 1.6, of which only 4 hot melts are used here, 6 runs (97 to 103 atoms): 1,140 to 1,294 s each on 4 vCPUs (AMD EPYC).", "r²SCAN+rVV10 dynamics in the DFT code, for one of a quench's four stages, 16 runs (97 to 103 atoms): 243 to 418 s each on one H100.", "r²SCAN+rVV10 relaxation, 4 runs (97 to 103 atoms): 53 to 157 s each on 8 vCPUs (Intel Xeon).", "r²SCAN optical spectrum and HSE06 levels in the DFT code, 4 runs (97 to 103 atoms): 69 to 121 s each on 16 vCPUs (AMD EPYC, Intel Xeon).", "r²SCAN+rVV10 elastic constants in the DFT code, with the ions' moves proposed by the learned potential PET-MAD-S 1.6, 4 runs (97 to 103 atoms): 150 to 260 s each on 16 vCPUs (AMD EPYC, Intel Xeon).", "r²SCAN response to a field in the DFT code, 4 runs (97 to 103 atoms): 17 to 19 s each on one H100.", "r²SCAN+rVV10 force constants in the DFT code, along moves proposed by the learned potential PET-MAD-S 1.6, 4 runs (97 to 103 atoms): 139 to 165 s each on 16 vCPUs (AMD EPYC)."]}